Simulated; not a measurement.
{"formula": "La2NTeF", "space_group": "I-4m2", "property": "spin–orbit splittings at the band edges", "method": {"name": "r²SCAN with spin–orbit coupling", "program": "dft", "known_error": "In our tests on 11 semiconductors with no atom heavier than tellurium, r²SCAN's split-off energies were typically 5% under the measured ones (in Carrier and Wei, arXiv:cond-mat/0403409), while its gaps are usually too narrow, and its spin splittings have had only one test against measurement (Sakano et al., arXiv:1205.3005)."}, "notes": ["The bands, and so the gap, were made self-consistent with spin–orbit coupling, with no atom moved.", "Coordinates of k are in the reciprocal axes of the conventional cell.", "The remaining notes are on the crystal's structure and ground state.", "The gap in r²SCAN is typically 20 to 30% too narrow, by our tests.", "With spin–orbit coupling a gap in r²SCAN is usually too narrow, so it needn't be nearer the real one than the gap without."], "values": {"r²SCAN_gap_without_the_coupling_eV": 2.19, "r²SCAN_gap_with_the_coupling_eV": 2.04, "valence_top_at": "Γ", "conduction_bottom_at": "near k = (0, 0, 0.83)", "valence_spin_splitting_meV": 0, "valence_spin_splitting_coefficient_α_eV_Å": "under 0.05", "conduction_spin_splitting_meV": 0}, "structure": {"cell": {"a": 4.139, "c": 13.339}, "sites": [["La", "4e", 0, 0, 0.3449], ["N", "2c", 0, 0.5, 0.25], ["Te", "2a", 0, 0, 0], ["F", "2d", 0, 0.5, 0.75]], "relaxed_in": "r²SCAN", "starting_structure": "a calculated one from the Alexandria database"}, "ground_state": {"method": "r²SCAN", "program": "dft", "energy_above_hull_meV_per_atom": 79, "magnetic_order": "none"}, "notes_on_the_results": {"notes": ["Without the coupling, neither edge is a threefold level that lies clear of the other bands, so no split-off energy is given.", "Spins at the valence edge: the band's two branches lie within 1 meV of each other. Near Γ they have no splitting that is linear in k, or one with a coefficient under 0.05 eV Å. The fit gives about 0.040, which is too small to be resolved here.", "Spins at the conduction edge: the band's two branches lie within 1 meV of each other. The edge lies 0.078 Å⁻¹ from the zone-boundary point k = (0, 0, 1), where time reversal makes them meet, and 1.8 meV lower than the band there. That is more than the splitting, so the edge has been moved by something else, and no linear coefficient describes it.", "The remaining notes are on the crystal's structure and ground state.", "The crystal lies 79 meV per atom above another structure of this formula, one from our own calculations in space group Cmme."]}, "run_times": {"this_property": ["r²SCAN+SOC single point with band energies (5 atoms, 72 k-points, with a search for the band edges over many further k-points): 17 s on 16 vCPUs (AMD EPYC)."]}}